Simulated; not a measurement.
{"formula": "KSmP4O12", "space_group": "C2/c", "property": "electric field gradients and quadrupole couplings", "method": {"name": "r²SCAN", "program": "our DFT code", "known_error": "In our tests on 74 crystals, 83 quadrupole couplings of various elements lay typically 10% from the measured ones, and within 25% four times in five, though small ones can be far off."}, "notes": ["The gradients are for atoms at rest. Vzz is the tensor's principal value of largest size. A coupling is the size of eQVzz/h, for the isotope's tabulated quadrupole moment Q (Stone, IAEA, INDC(NDS)-0833, 2021). A site's number counts its element's sites in the structure's order.", "Any hyperfine field from the 4f moments of Sm is left out.", "The remaining notes are on the crystal's structure and ground state.", "Sm is calculated as trivalent, with its 4f electrons held in the core, so their moment and levels are left out. Its PAW file is pslibrary's, regenerated with an added f projector that was set by agreement with VASP.", "Sm's empty 4f level may really lie below the conduction band, and narrow the gap.", "The gap in r²SCAN is usually too narrow, unless a real 4f level lies inside it."], "caution": "Some of these results are doubtful; see the notes after them.", "structure": {"cell": {"a": 7.866, "b": 12.402, "c": 10.566, "beta": 110.7}, "sites": [["K", "4e", 0, 0.1838, 0.25], ["Sm", "4e", 0, 0.8804, 0.25], ["P", "8f", 0.0422, 0.3287, 0.9996], ["P", "8f", 0.2172, 0.4772, 0.4402], ["O", "8f", 0.0595, 0.2437, 0.5974], ["O", "8f", 0.0691, 0.4278, 0.9132], ["O", "8f", 0.0932, 0.3728, 0.4281], ["O", "8f", 0.151, 0.0135, 0.4184], ["O", "8f", 0.2112, 0.2988, 0.1133], ["O", "8f", 0.2192, 0.0259, 0.6757]], "relaxed_in": "r²SCAN", "starting_structure": "a measured one from the Crystallography Open Database"}, "values": {"sites": {"K": {"Vzz_1e21_V_per_m2": -1.2, "asymmetry": 0.38, "Vzz_axis": "along b", "isotope": "39K", "quadrupole_coupling_size_MHz": 1.75, "highest_NQR_line_MHz": 0.894}, "Sm": {"Vzz_1e21_V_per_m2": null}, "P1": {"Vzz_1e21_V_per_m2": -7.4, "asymmetry": 0.67}, "P2": {"Vzz_1e21_V_per_m2": -7.95, "asymmetry": 0.59}, "O1": {"Vzz_1e21_V_per_m2": 8.39, "asymmetry": 0.1, "isotope": "17O", "quadrupole_coupling_size_MHz": 5.19, "highest_NQR_line_MHz": 1.56}, "O2": {"Vzz_1e21_V_per_m2": 13.6, "asymmetry": 0.25, "isotope": "17O", "quadrupole_coupling_size_MHz": 8.41, "highest_NQR_line_MHz": 2.49}, "O3": {"Vzz_1e21_V_per_m2": 13.7, "asymmetry": 0.45, "isotope": "17O", "quadrupole_coupling_size_MHz": 8.46, "highest_NQR_line_MHz": 2.45}, "O4": {"Vzz_1e21_V_per_m2": 8.51, "asymmetry": 0.33, "isotope": "17O", "quadrupole_coupling_size_MHz": 5.27, "highest_NQR_line_MHz": 1.55}, "O5": {"Vzz_1e21_V_per_m2": 8.6, "asymmetry": 0.35, "isotope": "17O", "quadrupole_coupling_size_MHz": 5.32, "highest_NQR_line_MHz": 1.56}, "O6": {"Vzz_1e21_V_per_m2": 8.63, "asymmetry": 0.21, "isotope": "17O", "quadrupole_coupling_size_MHz": 5.34, "highest_NQR_line_MHz": 1.59}}}, "ground_state": {"method": "r²SCAN", "program": "our DFT code", "energy_above_hull_meV_per_atom": 0, "magnetic_order_without_4f_moments": "none"}, "notes_on_the_results": {"notes": ["In 10²¹ V/m², Vzz comes out as −4.26 (asymmetry 0.91) at Sm. That isn't given as a value, since the 4f electrons are frozen as a round shell, which leaves out their own gradient.", "Where the asymmetry is near 1, Vzz's sign and axis say little."]}, "run_times": {"this_property": ["Our DFT code, r²SCAN single point with electric field gradients (36 atoms, 100 k-points): 19 s on 16 vCPUs (AMD EPYC)."]}}